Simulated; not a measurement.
{"formula": "HoBr3", "space_group": "C2/m", "property": "band gap", "method": {"name": "HSE06, without phonons or spin–orbit coupling", "program": "our DFT code"}, "notes": ["Real 4f levels can lie within the gap, and absorb light below it.", "Coordinates of k are in the reciprocal axes of the conventional cell.", "The remaining notes are on the crystal's structure and ground state.", "Ho is calculated as trivalent, with its 4f electrons held in the core, so their moment and levels are left out. Its PAW file is pslibrary's, regenerated with an added f projector that was set by agreement with VASP."], "caution": "The crystal's structure or ground state is in some doubt; see the notes after the results.", "structure": {"cell": {"a": 7.021, "b": 12.133, "c": 6.768, "beta": 110.14}, "sites": [["Ho", "4g", 0, 0.1664, 0], ["Br", "4i", 0.2305, 0, 0.2526], ["Br", "8j", 0.244, 0.1741, 0.7531]], "relaxed_in": "r²SCAN+rVV10", "starting_structure": "a calculated one from the Alexandria database"}, "values": {"band_gap_eV": 4.88, "gap_type": "indirect", "valence_top_at": "Γ", "conduction_bottom_at": "zone-boundary point k = (0, 1, 0)", "least_direct_gap_eV": 4.92, "least_direct_gap_at": "zone-boundary point k = (0, 1, 0)"}, "ground_state": {"method": "r²SCAN+rVV10", "program": "our DFT code", "energy_above_hull_meV_per_atom": 0, "band_gap_eV": 4.18, "magnetic_order_without_4f_moments": "none"}, "notes_on_the_results": {"notes": ["The remaining notes are on the crystal's structure and ground state.", "Learned potentials relaxed some other structures of this formula and put them higher, and DFT didn't calculate them, so one may still be lower."], "on_the_method": {"known_error": "In our tests on ten ionic halides to which it gave 4 to 6 eV, HSE06 was 1.1 to 2.6 eV narrower than the measured band gap."}}, "run_times": {"this_property": ["Our DFT code, HSE06 single point with band energies (8 atoms, 3×3×3 k-mesh, bands at 5 k-points): 30 s on 16 vCPUs (AMD EPYC)."]}}